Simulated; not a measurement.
{"formula": "TlNpH2F8", "space_group": "P-1", "property": "relaxed structure and formation energy", "method": {"name": "r²SCAN+rVV10", "program": "dft", "known_error": "On compounds of Pa to Cm in our tests, with or without rVV10, it missed over 50 measured formation enthalpies by 0.07 to 0.08 eV per atom and 147 volumes by 2.2% on average."}, "notes": ["The values with spin–orbit coupling rest on a further run, with no atom moved and the spins started along c. All the others leave it out. With Pa to Cm we haven't tested the coupling's effect on the formation energy against measurement, and it can differ much between functionals and between programs.", "The hull is built from a list of measured and predicted phases of these elements, in the same method. Most of those were relaxed by a learned potential and then loosely by DFT, which in a few left the potential's cell as it was.", "In our tests the cohesive energies of Th to Cm missed by up to 1 eV per atom.", "Without spin–orbit coupling, which lowers free atoms of Tl, Pb, Bi and Po, the cohesive energy is too high.", "A label such as F1 counts that element's sites, in the structure's order.", "The formation energy is relative to hcp Tl, α-Np, H₂ molecules and F₂ molecules.", "Our list of phases has no other structure of this formula, so none was compared.", "A partly filled 5f shell has several states in r²SCAN, and a calculation can end in one that is up to 0.1 eV per atom above the lowest, with another gap and another ranking of the magnetic orders.", "The moments on neptunium are the spins alone, without the orbital moment, which opposes the spin and is usually as large or larger. The real moments on neptunium, and their order, may be quite different, or they may vanish.", "Neptunium has no stable isotope, so this crystal is radioactive.", "With spin–orbit coupling a gap in r²SCAN+rVV10 is usually too narrow, so it needn't be nearer the real one than the gap without.", "r²SCAN+rVV10 can choose the wrong magnetic order, or give one to a crystal that really has none."], "caution": "Some of these results are doubtful; see the notes after them.", "values": {"formation_energy_eV_per_atom": -2.686, "energy_above_hull_meV_per_atom": 68, "cohesive_energy_eV_per_atom": 4.27, "band_gap_eV": 1.33, "gap_is_direct": true, "least_direct_gap_eV": 1.33, "density_g_per_cm3": 5.63, "volume_Å3_per_atom": 14.64, "magnetic_order": "ferromagnetic", "kind_of_order_is_decided_in_this_method": false, "net_moment_μB_per_formula_unit": 2.0, "formation_energy_with_spin_orbit_eV_per_atom": -2.683, "band_gap_with_spin_orbit_eV": 1.17, "dimensions_of_bonding": 2, "is_polar": false, "nearest_neighbours_Å": {"H–F": 0.97, "Np–F": 2.03, "Tl–F": 2.78}, "neighbours": {"Tl": "8 F at 2.78 to 2.96 Å [2 more F at 3.37 Å]", "Np": "6 F (2 at 2.03, 2 at 2.04 and 2 at 2.16 Å) [NpF₆ octahedron, angles 80 to 100°]", "H": "1 F at 0.97 Å, facing 1 F at 1.49 Å (F–H···F 167°)", "F1": "1 Np at 2.04 Å and 1 Tl at 2.78 Å", "F2": "1 Np at 2.03 Å", "F3": "1 H at 1.49 Å (bonded to another atom), 1 Np at 2.16 Å and 1 Tl at 2.96 Å", "F4": "1 H at 0.97 Å and 2 Tl at 2.85 and 2.92 Å (Tl–F–Tl 111°)"}, "lowest_mixture_of_other_formulas": [{"formula": "TlNp3F13", "space_group": "Pmc2_1", "share_of_atoms": 0.472, "formation_energy_eV_per_atom": -3.794, "structure_is_by_analogy": true}, {"formula": "HF", "space_group": "Cmc2_1", "share_of_atoms": 0.333, "formation_energy_eV_per_atom": -1.678, "structure_is_from": "our own calculations"}, {"formula": "Tl2F5", "space_group": "P6_3mc", "share_of_atoms": 0.194, "formation_energy_eV_per_atom": -2.076, "structure_is_by_analogy": true}], "energy_above_that_mixture_meV_per_atom": 68}, "structure": {"cell": {"a": 4.786, "b": 4.749, "c": 8.264, "alpha": 99.02, "beta": 88.83, "gamma": 108.67}, "sites": [["Tl", "1a", 0, 0, 0], ["Np", "1b", 0, 0, 0.5], ["H", "2i", 0.4616, 0.658, 0.1888], ["F", "2i", 0.2413, 0.1972, 0.3172], ["F", "2i", 0.256, 0.7328, 0.5033], ["F", "2i", 0.2626, 0.2749, 0.7114], ["F", "2i", 0.3111, 0.6381, 0.1074]], "relaxed_in": "r²SCAN+rVV10", "before_relaxation": {"source": "a calculated one from the Alexandria database", "space_group": "P-1", "cell": {"a": 5.022, "b": 5.032, "c": 8.45, "alpha": 98.22, "beta": 93.03, "gamma": 108.29}, "sites": [["Tl", "1a", 0, 0, 0], ["Np", "1b", 0, 0, 0.5], ["H", "2i", 0.4605, 0.6648, 0.1848], ["F", "2i", 0.2214, 0.1949, 0.326], ["F", "2i", 0.2405, 0.7425, 0.4946], ["F", "2i", 0.2767, 0.2659, 0.7065], ["F", "2i", 0.3079, 0.6336, 0.0992]]}}, "notes_on_the_results": {"notes": ["DFT reaches this structure both by itself and after a learned potential has taken the relaxation's first steps. No distortion of lower symmetry was looked for, except any that an order of spins or orbitals brings, so the crystal may be unstable against one.", "The lowest orders that were compared lie within 1 meV per magnetic atom of each other, so in this method the crystal would order only below about 10 K, if at all, unless other pairs of spins couple more strongly.", "Through its 8 F, Tl shares edges with 2 Tl and 2 Np. Through its 6 F, Np shares edges with 2 Tl.", "The strongest bonds, judged by their lengths, form layers, and the shortest contact between those is H–F at 1.49 Å. Between atoms other than H it is F–F at 2.44 Å.", "The magnetic order is undecided, since the lowest states are too close to rank with confidence.", "The band gap is direct, at Γ. Both edges of the gap belong to the majority spin. The valence bands are as high at the zone-boundary point k = (0, 0, 0.5), to within 0.01 eV. r²SCAN puts the filled 5f levels of neptunium too high and the empty ones too low, so the real gap may be much wider than r²SCAN's, as it was by 1.5 to 2 eV in our tests of three dioxides. Here k is in the reciprocal axes of the conventional cell."]}, "run_times": {"relaxation_and_ground_state": ["The learned potential PET-OMat, first guess at the structure, which DFT may not use (12 atoms): 15 s on 4 vCPUs (AMD EPYC).", "r²SCAN+rVV10 single point, 34 runs (spin-polarised): from 8 s (12 atoms, 48 k-points, light settings) to 2.5 min (24 atoms, 54 k-points, light settings) on 16 vCPUs, summing to 25 min.", "r²SCAN+rVV10 single point, 5 runs (12 atoms, 40 k-points, light settings): from 6 s to 17 s (spin-polarised) on 4 vCPUs (AMD EPYC), summing to 68 s.", "r²SCAN+rVV10 relaxation, unconverged (12 atoms, 40 k-points, spin-polarised, 30 steps): 8.4 min on 16 vCPUs (Intel Xeon).", "r²SCAN+rVV10 relaxation, 7 runs (spin-polarised): from 28 s (12 atoms, 32 k-points, 2 steps) to 6.3 min (12 atoms, 32 k-points, 8 steps) on 16 vCPUs, summing to 17 min.", "r²SCAN+rVV10 single point with band energies, 3 runs (12 atoms, spin-polarised): from 12 s (40 k-points, bands at 18 k-points) to 31 s (224 k-points, bands at 192 k-points) on 16 vCPUs (AMD EPYC), summing to 68 s.", "r²SCAN+rVV10+SOC single point with band energies, 2 runs (12 atoms, 40 k-points): 2.6 min (bands at 18 k-points) and 4.5 min (with a search for the band edges over many further k-points) on 16 vCPUs (Intel Xeon).", "Together these used 16 vCPU-hours."]}}